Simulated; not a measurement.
{"formula": "PtS2", "space_group": "P-3m1", "property": "lattice thermal conductivity", "of": {"temperature_K": 600}, "method": {"name": "the phonons' Boltzmann equation with three-phonon, four-phonon and isotope scattering, and wave-like tunnelling between branches, on forces from r²SCAN+rVV10", "program": "The DFT code, phono3py 4.13 and FourPhonon 1.3, with our own scripts for the force constants", "known_error": "In our test of r²SCAN+rVV10 near 300 K on 14 crystals of layers or chains, and none of molecules, it was typically a factor of 1.4 from the measured value, and mostly too high."}, "notes": ["The conductivity is a mean over directions, for the perfect lattice as it is at 0 K, whether or not that survives to this temperature.", "The force constants were fitted to the forces in 96 randomly displaced supercells, with Born charges found by perturbation theory with r²SCAN.", "Across weak bonds the value is the least sure: in three layered crystals, other random supercells moved it by 11 to 24%, and the ratio of the best direction to the worst by up to 37%.", "The strongest bonds set the cubic forces' share, which says little of a loosely held atom.", "The carriers' medians are weighted by the heat that each mode carries, and that of the free path needn't be the product of the other two. These medians follow whichever modes still carry the heat, so more scattering can raise them.", "The carriers' speed along a direction is only its part that way, and the figures that name no direction are of the mean.", "Branches are counted from the lowest at each wavevector.", "The phonons' mesh has 6,615 wavevectors, and a listed mode's share of the heat is that of all its equivalent wavevectors together. The modes nearest Γ also stand for the longer waves that the mesh misses, so their shares, and those of the lowest frequencies, depend on the mesh.", "The grains' walls are taken to scatter every phonon. The values by axis within one grain have the bulk crystal's tunnelling.", "Wavevectors q are in the reciprocal axes of the conventional cell.", "The values leave out spin–orbit coupling."], "caution": "Some of these results are doubtful; see the notes after them.", "structure": {"cell": {"a": 3.552, "c": 5.128}, "sites": [["Pt", "1a", 0, 0, 0], ["S", "2d", "1/3", "2/3", 0.2391]], "relaxed_in": "r²SCAN+rVV10", "starting_structure": "a calculated one from the Open Quantum Materials Database"}, "values": {"conductivity_W_per_m_K": 40, "conductivity_by_axis_W_per_m_K": {"a": 59, "b": 59, "c": 2.8}, "isotopically_pure_conductivity_W_per_m_K": 41, "conductivity_in_100_nm_grains_W_per_m_K": 20, "conductivity_by_axis_within_one_100_nm_grain_W_per_m_K": {"a": 30, "b": 30, "c": 1.2}, "frequency_below_which_heat_is_carried_in_100_nm_grains_cm-1": {"50%": 95, "90%": 154}, "percent_of_heat_by_the_lowest_three_branches_in_100_nm_grains": 97, "lattice_thermal_diffusivity_mm2_per_s": 19, "isochoric_heat_capacity_MJ_per_m3_K": 2.14, "heat_carriers": {"median_free_path_nm": 89, "median_speed_km_per_s": 3.1, "median_lifetime_ps": 21, "percent_of_heat_capacity_that_carries_half_the_heat": 4.7}, "heat_carriers_along_the_best_direction": {"median_speed_km_per_s": 2.7, "median_lifetime_ps": 21, "percent_of_heat_capacity_that_carries_half_the_heat": 3.2}, "heat_carriers_along_the_worst_direction": {"median_speed_km_per_s": 1.0, "median_lifetime_ps": 47, "percent_of_heat_capacity_that_carries_half_the_heat": 0.11}, "frequency_below_which_heat_is_carried_cm-1": {"50%": 90, "90%": 141}, "percent_of_heat_by_frequency_cm-1": {"0 to 20": 3, "20 to 40": 9, "40 to 60": 13, "60 to 80": 15, "80 to 100": 23, "100 to 120": 20, "120 to 140": 8, "140 to 160": 5, "over 160": 5}, "percent_of_heat_by_branch": {"1": 23, "2": 35, "3": 41, "4": 0, "5": 0, "6": 0, "7 to 9": 1}, "modes_that_carry_the_most_heat": [{"branch": 3, "at": "q = (1/21, 0, 1/15)", "equivalent_wavevectors": 6, "frequency_cm-1": 27, "speed_km_per_s": 4.9, "lifetime_ps": 200, "percent_of_heat": 1.8}, {"branch": 3, "at": "q = (1/21, 0, 0)", "equivalent_wavevectors": 6, "frequency_cm-1": 27, "speed_km_per_s": 5.3, "lifetime_ps": 120, "percent_of_heat": 1.5}, {"branch": 3, "at": "q = (0, 0, 1/15)", "equivalent_wavevectors": 2, "frequency_cm-1": 8, "speed_km_per_s": 1.9, "lifetime_ps": 2600, "percent_of_heat": 1.2}, {"branch": 3, "at": "q = (1/21, 1/21, 1/15)", "equivalent_wavevectors": 12, "frequency_cm-1": 48, "speed_km_per_s": 5.0, "lifetime_ps": 54, "percent_of_heat": 0.8}, {"branch": 2, "at": "q = (0, 1/21, 1/15)", "equivalent_wavevectors": 6, "frequency_cm-1": 16, "speed_km_per_s": 2.8, "lifetime_ps": 260, "percent_of_heat": 0.8}, {"branch": 3, "at": "q = (1/21, 1/21, 0)", "equivalent_wavevectors": 6, "frequency_cm-1": 47, "speed_km_per_s": 5.1, "lifetime_ps": 65, "percent_of_heat": 0.6}, {"branch": 2, "at": "q = (1/21, 0, 0)", "equivalent_wavevectors": 6, "frequency_cm-1": 16, "speed_km_per_s": 3.2, "lifetime_ps": 120, "percent_of_heat": 0.5}, {"branch": 3, "at": "q = (2/21, 0, 1/15)", "equivalent_wavevectors": 6, "frequency_cm-1": 53, "speed_km_per_s": 5.0, "lifetime_ps": 70, "percent_of_heat": 0.5}], "heat_capacity_weighted_anharmonic_linewidth_percent_of_frequency": 0.68, "cubic_forces_at_classical_thermal_displacements_percent_of_harmonic": 17, "four_phonon_percent_of_heat_carrying_phonons_scattering": 8, "tunnelling_percent_of_conductivity": 0}, "ground_state": {"method": "r²SCAN+rVV10", "program": "dft", "energy_above_hull_meV_per_atom": 0, "magnetic_order": "none"}, "notes_on_the_results": {"notes": ["The conductivity would be 18% higher without four-phonon scattering, and 30% lower in the relaxation-time approximation.", "Our own correction for the longest sound waves, which phono3py's mesh samples poorly, gives 3% of the conductivity.", "By the fitted force constants, the lowest optical mode at Γ is 304 cm⁻¹, moving the atoms mostly perpendicular to c, with 100% of its kinetic energy on S; and the lowest mode of the waves that double the cell, at A, is 34 cm⁻¹, moving the atoms mostly perpendicular to c, with 79% of its kinetic energy on Pt and 21% on S. Under 40 cm⁻¹ the fit can be off by tens of cm⁻¹, and can hide a weak instability.", "A separate calculation of its harmonic spectrum, by frozen waves, found no imaginary mode at its own wavevectors.", "The remaining notes are on the crystal's structure and ground state.", "The crystal's relaxation began in space group C2/m with 3 atoms in the primitive cell, and ended within 0.03 Å of the higher symmetry of space group P-3m1.", "At its size, the gap in r²SCAN+rVV10 is typically 20 to 40% too narrow, by our tests, and can be under half the real one."]}, "run_times": {"this_property": ["Drawing of randomly displaced supercells: 1 s on 4 vCPUs (Intel Xeon).", "r²SCAN+rVV10 single point, 40 runs: from 7 s (24 atoms, 18 k-points) to 17 s (30 atoms, 3×3×3 k-mesh) on 16 vCPUs (AMD EPYC), summing to 6.7 min.", "r²SCAN+rVV10 single point, 60 runs: from 8 s (18 atoms, 20 k-points) to 25 s (27 atoms, 12 k-points) on 4 vCPUs (AMD EPYC), summing to 17 min.", "r²SCAN DFPT permittivity and Born charges with their ground state (3 atoms, 450 k-points, 1,323-point k-mesh for the density and further k-points of its own for the field's response): 23 s on 4 vCPUs (AMD EPYC).", "phono3py and FourPhonon, phonon Boltzmann transport with three-phonon scattering and randomly sampled four-phonon processes, after a fit of force constants to given forces (3 atoms, 6,615 three-phonon q-points): 9.5 min on 16 vCPUs (AMD EPYC).", "Together these used 5.5 vCPU-hours."]}}